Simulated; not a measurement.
{"formula": "La4CuNiO8", "space_group": "C2/m", "property": "Bader charges", "method": {"name": "r²SCAN+U (U = 3 eV on Cu and 2.4 eV on Ni), with Bader's analysis of the density", "program": "our DFT code", "known_error": "In our tests on over 100 crystals, our DFT code's and VASP's mean charges of an element differed by 0.01 e in the median, and by about 0.3 e at most, in perchlorates, where our DFT code's match a calculation with all the electrons."}, "notes": ["Sites are numbered by element in the order of the structure's list, and are given only where an element's atoms differ by 0.05 e or more.", "A Bader charge is not an oxidation state: in a salt it's usually smaller, and in an alloy it also counts how the atoms share the space.", "Our own script averages the atoms' charges, and gives any maximum of the density on a bond between two like atoms of a non-metal or metalloid to those atoms.", "The remaining notes are on the crystal's structure and ground state.", "In our tests on ten oxides and oxychlorides of divalent Cu, the gap in r²SCAN with a U missed measured ones by 0.4 eV on average, and was from 1.0 too narrow to 0.4 too wide.", "r²SCAN+U can choose the wrong magnetic order, or give one to a crystal that really has none.", "Where Cu is beyond divalent, the gap and the moments can be false: r²SCAN with a U gave both to LaCuO₃, whose films are paramagnetic metals (Wang et al., arXiv:2504.07369, 2025)."], "values": {"mean_charges_e": {"La": 2.11, "Cu": 1.13, "Ni": 1.27, "O": -1.35}, "charges_of_unlike_sites_e": {"O1": -1.3, "O2": -1.34, "O3": -1.31, "O4": -1.39, "O5": -1.39}, "mean_basin_volumes_Å3": {"La": 18.1, "Cu": 8.3, "Ni": 7.9, "O": 12.7}}, "structure": {"cell": {"a": 13.375, "b": 3.851, "c": 7.687, "beta": 106.27}, "sites": [["La", "4i", 0.3591, 0, 0.6819], ["La", "4i", 0.3662, 0, 0.1879], ["Cu", "2a", 0, 0, 0], ["Ni", "2c", 0, 0, 0.5], ["O", "2b", 0, 0.5, 0], ["O", "2d", 0, 0.5, 0.5], ["O", "4i", 0.0075, 0, 0.7577], ["O", "4i", 0.1737, 0, 0.5742], ["O", "4i", 0.1886, 0, 0.1172]], "relaxed_in": "r²SCAN+U (U = 3 eV on Cu and 2.4 eV on Ni)", "starting_structure": "a calculated one from the Alexandria database"}, "ground_state": {"method": "r²SCAN+U", "program": "our DFT code", "energy_above_hull_meV_per_atom": 21, "magnetic_order": "antiferromagnetic"}, "run_times": {"this_property": ["Our DFT code, r²SCAN+U single point with Bader charges (28 atoms, 120 k-points, spin-polarised): 70 s on 16 vCPUs (AMD EPYC)."]}}